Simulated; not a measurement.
{"formula": "KCaTiBr6", "space_group": "C2/c", "property": "band gap", "method": {"name": "HSE06, without phonons or spin–orbit coupling", "program": "dft", "known_error": "In our tests on 44 magnetic insulators of 3d metals, HSE06 missed the measured gap, mostly an edge of absorption, by 0.7 eV on average, and was usually too wide."}, "notes": ["Excitations within a partly filled d shell can absorb light far below this gap.", "Coordinates of k are in the reciprocal axes of the conventional cell.", "The remaining notes are on the crystal's structure and ground state.", "The crystal's structure is within 0.1 Å of space group P-31c.", "r²SCAN+U+rVV10 can choose the wrong magnetic order, or give one to a crystal that really has none.", "A U can give moments to a compound with one d electron that really has none, as it does the metal SrVO₃, and VO₂, whose ions really pair.", "With a U, an order of the d orbitals can distort a crystal far more than it really does."], "caution": "The crystal's structure or ground state is in some doubt; see the notes after the results.", "values": {"band_gap_eV": 2.67, "gap_type": "direct", "valence_top_at": "zone-boundary point k = (0, 1, 0)", "conduction_bottom_at": "zone-boundary point k = (0, 1, 0)", "least_direct_gap_eV": 2.67, "sizes_of_the_largest_moments_within_atomic_spheres_μB": {"Ti": 0.88}}, "structure": {"cell": {"a": 7.158, "b": 12.295, "c": 13.565, "beta": 90.37}, "sites": [["K", "4a", 0, 0, 0], ["Ca", "4e", 0, 0.3327, 0.25], ["Ti", "4e", 0, 0.668, 0.25], ["Br", "8f", 0.1326, 0.4856, 0.8636], ["Br", "8f", 0.1635, 0.1918, 0.8638], ["Br", "8f", 0.2046, 0.1757, 0.3631]], "relaxed_in": "r²SCAN+U+rVV10 (U = 1.4 eV on Ti)", "starting_structure": "a calculated one from the Alexandria database"}, "ground_state": {"method": "r²SCAN+U+rVV10", "program": "dft", "energy_above_hull_meV_per_atom": 28, "band_gap_eV": 1.73, "magnetic_order": "ferromagnetic", "kind_of_order_is_decided_in_this_method": false}, "notes_on_the_results": {"notes": ["Both edges belong to the majority spin.", "The remaining notes are on the crystal's structure and ground state.", "The crystal's relaxation began in space group P-31c with 18 atoms in the primitive cell, and didn't keep that symmetry.", "The magnetic order is undecided, since the lowest states are too close to rank with confidence. The spins lie 7.1 Å or more apart and hardly couple, so they would be paramagnetic at all but the lowest temperatures."]}, "run_times": {"this_property": ["HSE06 single point with band energies (18 atoms, 18 k-points, bands at 4 k-points, spin-polarised): 49 s on 32 vCPUs (Intel Xeon)."]}}